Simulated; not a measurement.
{"formula": "Co", "space_group": "P6/mmm", "property": "relaxed structure and formation energy", "method": {"name": "r²SCAN", "program": "dft", "known_error": "On elements in our tests, it missed measured volumes by 1.5% on average. Its competing phases and elements may have used any of our builds. Put on one zero, their energies agreed within 0.13 meV per atom in nine of ten, but about one magnetic run in fifty ended in another state."}, "notes": ["A learned potential took the relaxation's first steps, and DFT finished it. No distortion of lower symmetry was looked for, except any that an order of spins or orbitals brings, so the crystal may be unstable against one.", "The hull is built from a list of measured and predicted phases of these elements, in the same method. Most of those were relaxed by a learned potential and then loosely by DFT, which in a few left the potential's cell as it was.", "In our tests the cohesive energies of 22 transition metals missed by 0.4 eV per atom on average, and a compound carries its elements' errors in proportion.", "The states at the Fermi level are averaged over about 0.1 eV.", "A label such as Co1 counts that element's sites, in the structure's order.", "r²SCAN can give a metal moments that are too large, or that the real one lacks, and can choose the wrong order."], "caution": "Some of these results are doubtful; see the notes after them.", "structure": {"cell": {"a": 3.939, "c": 2.412}, "sites": [["Co", "1a", 0, 0, 0], ["Co", "2d", "1/3", "2/3", 0.5]], "relaxed_in": "r²SCAN", "before_relaxation": {"source": "a calculated one from the Open Quantum Materials Database", "space_group": "P6/mmm", "cell": {"a": 3.933, "c": 2.413}, "sites": [["Co", "1a", 0, 0, 0], ["Co", "2d", "1/3", "2/3", 0.5]]}}, "values": {"formation_energy_eV_per_atom": 0.096, "energy_above_hull_meV_per_atom": 102, "cohesive_energy_eV_per_atom": 4.63, "band_gap_eV": 0.0, "states_at_fermi_level_per_eV_per_atom": 0.74, "unenhanced_sommerfeld_coefficient_mJ_per_K2_per_mol_of_atoms": 1.74, "density_g_per_cm3": 9.06, "volume_Å3_per_atom": 10.8, "magnetic_order": "ferromagnetic", "kind_of_order_is_decided_in_this_method": true, "net_moment_μB_per_formula_unit": 1.78, "dimensions_of_bonding": 3, "is_polar": false, "nearest_neighbours_Å": {"Co–Co": 2.27}, "neighbours": {"Co1": "14 Co (2 at 2.41 and 12 at 2.57 Å)", "Co2": "11 Co (3 at 2.27, 2 at 2.41 and 6 at 2.57 Å)"}}, "measured": ["Measured on Co (P63/mmc): Sommerfeld coefficient 4.73 mJ/(K²·mol of atoms) (low-temperature specific heat).", "Measured on Co (P63/mmc): Sommerfeld coefficient 4.5 mJ/(K²·mol of atoms).", "Measured on Co (phase not stated): band gap 0 eV (a metal, no gap).", "Measured on Co (P63/mmc): band gap 0 eV (a metal, no gap).", "Measured on Co (P63/mmc): cohesive energy 424 kJ/mol (enthalpy of sublimation).", "Measured on Co (P63/mmc): cohesive energy 439 kJ/mol, or 4.55 eV per atom (heat of atomization).", "Measured on Co (hcp, P63/mmc): cohesive energy 102 kcal/mol (heat of sublimation).", "Measured on Co (α): density 8.9 g/cm³ (293 K).", "Measured on Co (α, hcp, P63/mmc): density 8.9 g/cm³ (293 K).", "Measured on Co (face-centered cubic, Fm-3m): formation enthalpy 0.11 kcal/mol (298 K, relative to hexagonal Co).", "Measured on Co (P63/mmc): saturation moment per atom 1.71 μB (298 K).", "Measured on Co (phase not stated): saturation moment per atom 1.72 μB (saturation, low temperature).", "Measured on Co (P63/mmc): saturation moment per atom 1.7 μB (bulk).", "Measured on Co (Fm-3m): volume 11.13 Å³/atom (291 K, diffraction)."], "notes_on_the_results": {"notes": ["The formation energy is relative to ferromagnetic fcc Co (lower in r²SCAN than its usual form).", "The crystal lies 102 meV per atom above another structure of this formula, one from the Materials Project in space group Im-3m. That structure has a formation energy of −0.006 eV per atom and 11.0 Å³ per atom, and is listed with 1 atom in its primitive cell. On its own mesh of k-points, that structure's gap is zero in r²SCAN.", "Another structure of this formula, a measured one (COD 9010968) in space group Fm-3m, lies 96 meV per atom below the crystal."]}, "run_times": {"relaxation_and_ground_state": ["The learned potential PET-OMat, first guess at the structure, which DFT may not use (3 atoms): 8 s on 4 vCPUs (AMD EPYC).", "r²SCAN single point, 16 runs: from 5 s (3 atoms, 1,215 k-points, light settings) to 27 s (6 atoms, 1,260 k-points, spin-polarised) on 4 vCPUs (Intel Xeon), summing to 3.4 min.", "r²SCAN single point, 2 runs (12 atoms, spin-polarised): 7 s (540 k-points, light settings) and 38 s (660 k-points) on 16 vCPUs.", "r²SCAN relaxation (3 atoms, 1,500 k-points, spin-polarised, 6 steps): 12 s on 4 vCPUs (Intel Xeon).", "r²SCAN relaxation, 5 runs (spin-polarised): from 7 s (6 atoms, 800 k-points, 7 steps) to 28 s (12 atoms, 288 k-points, 8 steps) on 16 vCPUs, summing to 70 s.", "r²SCAN single point with band energies (3 atoms, 7,803 k-points, bands at 486 k-points, spin-polarised): 54 s on 4 vCPUs (Intel Xeon).", "Together these used 49 vCPU-minutes."]}}